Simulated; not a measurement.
{"formula": "Fe7Ge", "space_group": "I4/mmm", "property": "plasma frequency and Fermi velocity", "method": {"name": "r²SCAN", "program": "The DFT code and BoltzTraP2 26.3.1", "known_error": "In our tests on 28 metals, its plasma frequencies missed the measured ones by 13% in the median and were mostly too high, most of all in the magnets Fe and FeSn, at 1.7 and 2.6 times the measured."}, "notes": ["BoltzTraP2 interpolated the bands from 525 irreducible k-points. The sums over the Fermi surface are at 300 K, without spin–orbit coupling. The plasma frequency is Drude's, unscreened. All electrons are taken to have one mean free path λ, which isn't calculated. Correlations that make electrons heavier are left out.", "These are the figures of the magnetic order that is given, and can change much with that order.", "The remaining notes are on the crystal's structure and ground state.", "r²SCAN puts the magnetic metals Cr, Fe and Co too low in energy beside many of their compounds, so one that has been made can seem unstable, most of all where that element is among its competing phases.", "r²SCAN can give a metal moments that are too large, or that the real one lacks, and can choose the wrong order."], "values": {"plasma_frequency_eV": 4.91, "rms_fermi_velocity_1e5_m_per_s": 4.92, "resistivity_times_mean_free_path_1e-16_ohm_m2": 12.3, "lowest_plasma_frequency_eV": 4.67, "highest_plasma_frequency_eV": 5.02, "resistivity_times_mean_free_path_along_best_axis_1e-16_ohm_m2": 11.1, "resistivity_times_mean_free_path_along_worst_axis_1e-16_ohm_m2": 15.7, "spin_polarisation_of_current_percent": 68}, "structure": {"cell": {"a": 3.524, "c": 15.64}, "sites": [["Fe", "2a", 0, 0, 0], ["Fe", "4e", 0, 0, 0.2478], ["Fe", "8g", 0, 0.5, 0.1233], ["Ge", "2b", 0, 0, 0.5]], "relaxed_in": "r²SCAN", "starting_structure": "a calculated one from the Alexandria database"}, "ground_state": {"method": "r²SCAN", "program": "dft", "energy_above_hull_meV_per_atom": 66, "magnetic_order": "ferromagnetic"}, "notes_on_the_results": {"notes": ["The plasma frequency is 5.02 eV in the ab plane and 4.67 along c, with a root mean square of 4.91.", "The resistivity times λ is 11.1 × 10⁻¹⁶ Ω m² in the ab plane and 15.7 along c, with a harmonic mean of 12.3.", "The mean plasma frequency is 4.50 eV for the majority spin and 1.95 eV for the minority spin, which add in squares. In these sums the two spins have 0.16 and 0.30 states per eV and atom, with root-mean-square velocities of 7.61 and 2.43 × 10⁵ m/s. With one relaxation time, the current's spin polarisation is 68%, in favour of the majority spin."]}, "run_times": {"this_property": ["r²SCAN single point with band energies, 6 runs (8 atoms, 1,125 k-points, spin-polarised): from 14 s (bands at 320 k-points) to 23 s (bands at 263 k-points) on 16 vCPUs (AMD EPYC), summing to 1.8 min.", "BoltzTraP2, band interpolation and Boltzmann transport, 3 runs (8 atoms, 10 bands): from 21 s (87 irreducible k-points) to 26 s (525 irreducible k-points) on 4 vCPUs (Intel Xeon), summing to 70 s.", "Together these used 34 vCPU-minutes."]}}